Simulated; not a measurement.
{"formula": "Ba2MnSe2F2", "space_group": "P-4m2", "property": "band gap", "method": {"name": "HSE06, without phonons or spin–orbit coupling", "program": "dft", "known_error": "We have no test on such magnets, and in our tests on 44 magnetic insulators of 3d metals HSE06 missed the measured gap by 0.7 eV on average."}, "notes": ["Whether the gap is direct is judged in the zone of the magnetic cell, which is twice as large as the crystal's primitive cell and folds its bands.", "Excitations within a partly filled d shell can absorb light far below this gap.", "The remaining notes are on the crystal's structure and ground state.", "r²SCAN can choose the wrong magnetic order, or give one to a crystal that really has none."], "structure": {"cell": {"a": 4.242, "c": 9.375}, "sites": [["Ba", "2g", 0, 0.5, 0.3337], ["Mn", "1a", 0, 0, 0], ["Se", "2g", 0, 0.5, 0.8447], ["F", "1c", 0.5, 0.5, 0.5], ["F", "1d", 0, 0, 0.5]], "relaxed_in": "r²SCAN", "starting_structure": "a calculated one from the Open Quantum Materials Database"}, "values": {"band_gap_eV": 3.21, "gap_type": "indirect", "least_direct_gap_eV": 3.25}, "ground_state": {"method": "r²SCAN", "program": "dft", "energy_above_hull_meV_per_atom": 7, "band_gap_eV": 2.41, "magnetic_order": "antiferromagnetic"}, "run_times": {"this_property": ["HSE06 single point with band energies (14 atoms, 32 k-points, bands at 2 k-points, spin-polarised): 76 s on 16 vCPUs (AMD EPYC)."]}}